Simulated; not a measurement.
{"formula": "LiLuMnO3", "space_group": "Cmcm", "property": "orbital make-up of the electronic states", "method": {"name": "r²SCAN+U (U = 1.7 eV on Mn), with Löwdin's projections of the states", "program": "our DFT code", "known_error": "In our tests on eleven compounds of Cr to Ni, VASP's U, which acts on other orbitals than our DFT code's, gave the d states 1 to 9 points more of the valence edge, in one made the lowest empty state another band's, and moved the d states' centre up by up to 0.4 eV and the anion's p down by up to 0.6 in the five where those were compared, while another choice of orbitals often changes a share by 10 to 60% of itself."}, "notes": ["Our DFT code projects the states on free atoms' orbitals, made orthogonal by Löwdin's method, and our own script averages over energy, so counts and shares are approximate.", "A shell's centre is the mean energy of the middle 80% of its filled states, over all its element's atoms, and its marks are the means around their 10% and 90% points. Its count includes its share of the bonds, so a formally empty shell has one too.", "What a shell has below the lowest energy that is counted, as in the 2s bands of N, O and F, is left out, so its count can be short.", "Energies are from the valence-band top, and states are counted down to −12 eV. A shell may have gaps between its marks, so its centre is a mean and needn't be a level. Weight in a distant band can pull a mark far out, and the centre too.", "The U lowers the filled states of the shell that it acts on and raises the empty ones, so these figures depend on its size.", "The shares of the highest filled and the lowest empty state are means over any states that are degenerate with them. Those within 0.3 eV can differ, since a flatter band nearby can outweigh that state.", "The d shell of Lu is wide enough to take in part of the neighbours' states, so its weight in the filled states can be too high.", "r²SCAN puts Lu's filled 4f levels too high, so their centre is too shallow.", "These states are calculated without spin–orbit coupling, which would split Lu 4f.", "The remaining notes are on the crystal's structure and ground state.", "In our tests on oxides of divalent Mn or Ni, the gap in r²SCAN with a U was mostly too narrow, by up to 1.8 eV.", "r²SCAN+U can choose the wrong magnetic order, or give one to a crystal that really has none."], "caution": "Some of these results are doubtful; see the notes after them.", "structure": {"cell": {"a": 3.592, "b": 10.316, "c": 9.357}, "sites": [["Li", "4c", 0, 0.2785, 0.25], ["Lu", "4a", 0, 0, 0], ["Mn", "4c", 0, 0.5278, 0.25], ["O", "4c", 0, 0.0972, 0.25], ["O", "8f", 0, 0.3969, 0.0892]], "relaxed_in": "r²SCAN+U (U = 1.7 eV on Mn)", "starting_structure": "a calculated one from the Open Quantum Materials Database"}, "values": {"filled_shells": {"Lu 5d": {"electrons_per_atom": 1.2, "centre_eV": -3.56, "lower_mark_eV": -5.0, "upper_mark_eV": -1.4}, "Lu 4f": {"electrons_per_atom": 14.0, "centre_eV": -3.65, "lower_mark_eV": -3.9, "upper_mark_eV": -3.2}, "Mn 3d": {"electrons_per_atom": 5.2, "centre_eV": -2.63, "lower_mark_eV": -5.2, "upper_mark_eV": -0.3}, "O 2p": {"electrons_per_atom": 5.1, "centre_eV": -3.24, "lower_mark_eV": -5.1, "upper_mark_eV": -1.0}}, "shares_within_0.3_eV_of_the_valence_band_top_percent": {"Mn 3d": 47, "O 2p": 45, "Lu 5d": 1, "the rest": 6}, "shares_within_0.3_eV_of_the_conduction_band_bottom_percent": {"Lu 5d": 7, "Mn 3d": 6, "O 2p": 5, "the rest": 82}, "shares_of_the_highest_filled_state_percent": {"Mn 3d": 47, "O 2p": 46, "Lu 5d": 1, "the rest": 5}, "shares_of_the_lowest_empty_state_percent": {"Lu 5d": 6, "Mn 3d": 6, "O 2p": 3, "the rest": 85}}, "ground_state": {"method": "r²SCAN+U", "program": "our DFT code", "energy_above_hull_meV_per_atom": 336, "magnetic_order": "antiferromagnetic"}, "notes_on_the_results": {"notes": ["The rest of the states lies in shells that aren't named, such as most elements' outer s, or in no orbital, as between the atoms. At the conduction-band bottom it is so large that the named shells are a poor description. Most metals' empty p shells aren't projected on, so their neighbours' counts and shares take in part of that weight."]}, "run_times": {"this_property": ["Our DFT code, r²SCAN+U single point with density of states (24 atoms, 60 k-points, 528-point k-mesh for the density of states, spin-polarised): 2.5 min on 16 vCPUs (Intel Xeon)."]}}